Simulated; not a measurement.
{"formula": "Ca3Zr2O7", "space_group": "Cmcm", "property": "band gap under pressure", "method": {"name": "r²SCAN, from cells of slightly less and more volume with the shape and atoms relaxed, at 0 K", "program": "dft", "known_error": "In our tests of r²SCAN on nine mostly stiff crystals without moments, the gap's dE/d ln V was on average 1.0 eV from the measured one and its dE/dP 7 meV per GPa, though a soft crystal's error per GPa can be many times that."}, "notes": ["The remaining notes are on the crystal's structure and ground state.", "The gap in r²SCAN is typically 20 to 30% too narrow, by our tests."], "caution": "Some of these results are doubtful; see the notes after them.", "values": {"gap_slope_with_pressure_meV_per_GPa": 9.4, "gap_slope_with_log_volume_eV": -1.37, "least_direct_gap_slope_with_log_volume_eV": -1.37, "hydrostatic_bulk_modulus_GPa": 145}, "structure": {"cell": {"a": 19.847, "b": 5.753, "c": 5.738}, "sites": [["Ca", "4c", 0, 0.2217, 0.25], ["Ca", "8g", 0.1923, 0.2435, 0.25], ["Zr", "8g", 0.1014, 0.745, 0.25], ["O", "4c", 0, 0.6296, 0.25], ["O", "8e", 0.0763, 0, 0], ["O", "8e", 0.3726, 0, 0], ["O", "8g", 0.2008, 0.8529, 0.25]], "relaxed_in": "r²SCAN", "starting_structure": "a calculated one from the Materials Project"}, "ground_state": {"method": "r²SCAN", "program": "dft", "energy_above_hull_meV_per_atom": 61, "band_gap_eV": 4.06, "magnetic_order": "none"}, "notes_on_the_results": {"notes": ["With 2% less and more volume (steps of 0.02 in ln V), and the shape and atoms relaxed, the pressure changes by +3.01 and −2.78 GPa, which is a bulk modulus of 145 GPa. Each 1% of volume changes a by 0.38%, b by 0.20% and c by 0.42%.", "The r²SCAN gap changes by +27 meV when squeezed and by −28 meV when stretched, so dE/d ln V is −1.37 eV and dE/dP is 9.4 meV per GPa.", "The gap stays direct, so the least direct gap has nearly the same slope.", "A small strain leads to a lower energy, so the structure may be unstable, and these results are for it with its symmetry kept.", "The remaining notes are on the crystal's structure and ground state.", "Another structure of this formula, one built by analogy in space group Cmc2_1, lies 37 meV per atom below the crystal."]}, "run_times": {"this_property": ["r²SCAN relaxation in a fixed cell, 6 runs (24 atoms, 128 k-points): from 17 s (3 steps) to 79 s (5 steps) on 16 vCPUs (AMD EPYC), summing to 3.7 min.", "r²SCAN single point with band energies, 3 runs (24 atoms, bands at 52 k-points): from 11 s to 15 s (both of those: 32 k-points) on 16 vCPUs (AMD EPYC), summing to 39 s.", "Together these used 69 vCPU-minutes."]}}